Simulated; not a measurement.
{"formula": "Sr2RhGe", "space_group": "R3m", "property": "optical response and colour of a metal", "method": {"name": "r²SCAN+rVV10", "program": "dft", "known_error": "In our tests on 21 metals, its reflectance near 633 nm missed the measured one by 4 percentage points in the median, but by 19 to 28 in copper, TiN and AuAl₂, and in an earlier test by 38 in VN."}, "notes": ["The spectrum is that of independent particles, without local fields or spin–orbit coupling. The free electrons' damping isn't calculated, but taken as 0.1 eV. The transitions between bands are smeared by 0.1 eV, and their lifetimes, which would smooth peaks and dips, are left out.", "A reflectance is a flat surface's at normal incidence, and the colour is that of its mirror reflection in daylight. They and ε are means over polarisations. The film is free-standing and has that mean ε, and the sunlight is AM1.5G. The sphere is far smaller than the wavelength, and a value for a range is a mean over photon energy. The dip is the lowest clear local minimum from 390 to 750 nm, and its place is only rough.", "Local fields would change ε most for light polarised perpendicular to its layers.", "The lowest plasmon is taken as the first energy at which ε₁ rises through zero with an ε₂ under 2, or under 5 if that zero is sharp. The strongest peak of energy loss can lie far higher. Over 8 eV ε₁ often grazes zero, so the plasmon can be many eV wide, and another zero could have counted. Its energy hasn't been tested against measurement."], "values": {"unscreened_plasma_energy_of_free_electrons_eV": 4.04, "least_unscreened_plasma_energy_over_polarisations_eV": 2.13, "polarisation_of_plasmon_and_onset": "across c", "lowest_plasmon_eV": 10.43, "interband_onset_eV": null, "reflectance_percent": {"450 nm": 51, "550 nm": 41, "633 nm": 60, "650 nm": 64}, "permittivity_at_633_nm": {"ε1": -2.9, "ε2": 6.1}, "dip_in_reflectance": {"wavelength_nm": 570, "reflectance_percent": 37}, "interband_ε2": {"0.5 eV": 46, "0.75 eV": 18, "1 eV": 11, "1.25 eV": 12, "1.5 eV": 9.1, "2 eV": 5.6, "3 eV": 4.3, "5 eV": 2.9}, "plasmonic_quality_−ε1/ε2_at_633_nm": 0.48, "colour_CIELAB": {"L*": 73, "a*": 6, "b*": -7, "C*": 9}, "sunlight_absorbed_by_an_opaque_piece_percent": 43, "daylight_through_a_10_nm_film_percent": 49, "width_of_hyperbolic_range_eV": 0.42, "absorption_of_a_small_sphere_in_water_um2_per_um3": {"400 to 700 nm": 41, "700 to 1350 nm": 6.6}, "mean_interband_ε2_from_800_to_2500_nm": 16}, "structure": {"cell": {"a": 4.276, "c": 24.602}, "sites": [["Sr", "3a", 0, 0, 0], ["Sr", "3a", 0, 0, 0.1684], ["Rh", "3a", 0, 0, 0.4174], ["Ge", "3a", 0, 0, 0.7509]], "relaxed_in": "r²SCAN+rVV10", "starting_structure": "a calculated one from the Alexandria database"}, "ground_state": {"method": "r²SCAN+rVV10", "program": "dft", "energy_above_hull_meV_per_atom": 54, "magnetic_order": "none"}, "notes_on_the_results": {"notes": ["The free electrons' plasma energy is 4.04 eV (4.7 across c and 2.1 along c). The plasmon is given for light polarised across c, where the crystal conducts best. That polarisation's ε₁ first rises through zero at 3.99 eV, but with an ε₂ of 2.8 that is too damped to count as a plasmon. With such a loss a zero counts only if its width is under a fifth of its energy, and this one's width is 1.69 eV. The lowest zero that is sharp, or has little loss, is the plasmon at 10.43 eV.", "Up to 8 eV, the mean ε₂ of the transitions between bands has a local peak of 8.9 at 2.4 eV. For light polarised across c, the ε₂ of the transitions between bands is already over 1 at 0.3 eV, the lowest energy that is looked at, so no onset is given. A clear window, in which it stays under 1 just above the plasmon, is looked for only where the plasmon lies under 5 eV.", "At 633 nm, by axis, ε is −5.5 + 3.3i across c and 2.2 + 12i along c. Depending on the polarisation, it reflects 69% across c and 41% along c, a contrast of 27 points by the unrounded values.", "Between 0.5 and 5 eV, a small sphere of it in water absorbs with its most prominent peak at 3.08 eV, where its cross-section for each volume is 77 μm² per μm³ and ε is −2.5 + 3.2i for the polarisation that absorbs most. The sphere's plasmon needs ε₁ near −3.5 and a small ε₂.", "From 1.23 eV to 1.65 eV the crystal is hyperbolic: ε₁ is negative for one polarisation and positive for another, and in both larger in size than ε₂. The loss matters least at 1.44 eV, where ε is −15 + 12i across c and 7.4 + 4.5i along c. Its lower end is set by the negative ε₁, and just beyond it ε is −19 + 20i across c. Its upper end is set by the positive ε₁, and just beyond it ε is 8.9 + 9.0i along c."]}, "run_times": {"this_property": ["r²SCAN+rVV10 single point with independent-particle optics (4 atoms, 500 k-points, 77 bands, k·p interpolation between the k-points): 40 s on 4 vCPUs (AMD EPYC)."]}}